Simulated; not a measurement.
{"formula": "Ti2WGe2", "space_group": "P4/mbm", "property": "optical response and colour of a metal", "method": {"name": "r²SCAN", "program": "dft", "known_error": "In our tests on 21 metals, its reflectance near 633 nm missed the measured one by 4 percentage points in the median, but by 19 to 28 in copper, TiN and AuAl₂, and in an earlier test by 38 in VN."}, "notes": ["The spectrum is that of independent particles, without local fields or spin–orbit coupling. The free electrons' damping isn't calculated, but taken as 0.1 eV. The transitions between bands are smeared by 0.1 eV, and their lifetimes, which would smooth peaks and dips, are left out.", "A reflectance is a flat surface's at normal incidence, and the colour is that of its mirror reflection in daylight. They and ε are means over polarisations. The film is free-standing and has that mean ε, and the sunlight is AM1.5G. The sphere is far smaller than the wavelength, and a value for a range is a mean over photon energy.", "The lowest plasmon is taken as the first energy at which ε₁ rises through zero with an ε₂ under 2, or under 5 if that zero is sharp. The strongest peak of energy loss can lie far higher. Over 8 eV ε₁ often grazes zero, so the plasmon can be many eV wide, and another zero could have counted. Its energy hasn't been tested against measurement."], "structure": {"cell": {"a": 6.638, "c": 3.511}, "sites": [["Ti", "4g", 0.171, 0.671, 0], ["W", "2b", 0, 0, 0.5], ["Ge", "4h", 0.3676, 0.8676, 0.5]], "relaxed_in": "r²SCAN", "starting_structure": "a calculated one from the Alexandria database"}, "values": {"unscreened_plasma_energy_of_free_electrons_eV": 2.48, "least_unscreened_plasma_energy_over_polarisations_eV": 2.4, "polarisation_of_plasmon_and_onset": "none, as they are those of the mean ε", "lowest_plasmon_eV": 19.83, "interband_onset_eV": null, "reflectance_percent": {"450 nm": 47, "550 nm": 48, "633 nm": 50, "650 nm": 50}, "permittivity_at_633_nm": {"ε1": 2.3, "ε2": 18}, "interband_ε2": {"0.5 eV": 70, "0.75 eV": 46, "1 eV": 42, "1.25 eV": 34, "1.5 eV": 24, "2 eV": 17, "3 eV": 16, "5 eV": 11}, "colour_CIELAB": {"L*": 75, "a*": 0, "b*": 1, "C*": 1}, "sunlight_absorbed_by_an_opaque_piece_percent": 45, "daylight_through_a_10_nm_film_percent": 26, "width_of_hyperbolic_range_eV": 0.0, "absorption_of_a_small_sphere_in_water_um2_per_um3": {"400 to 700 nm": 13, "700 to 1350 nm": 5.2}, "mean_interband_ε2_from_800_to_2500_nm": 41}, "ground_state": {"method": "r²SCAN", "program": "dft", "energy_above_hull_meV_per_atom": 30, "magnetic_order": "none"}, "notes_on_the_results": {"notes": ["The free electrons' plasma energy is 2.48 eV (2.5 across c and 2.4 along c). The mean ε₁ first rises through zero at 0.30 eV, but with an ε₂ of 114 that is too damped to count as a plasmon. The lowest zero that is sharp, or has little loss, is the plasmon at 19.83 eV.", "Up to 8 eV, the mean ε₂ of the transitions between bands has a local peak of 13 at 6.2 eV. It is already over 1 at 0.3 eV, the lowest energy that is looked at, so no onset is given. A clear window, in which it stays under 1 just above the plasmon, is looked for only where the plasmon lies under 5 eV.", "At 633 nm, by axis, ε is 0.12 + 21i across c and 6.6 + 12i along c. Depending on the polarisation, it reflects 54% across c and 40% along c, a contrast of 14 points.", "The absorption of a small sphere of it in water has no strong, clear peak between 0.5 and 5 eV, but rises to 39 μm² per μm³ by 5 eV. The sphere's plasmon needs ε₁ near −3.5 and a small ε₂.", "From 5.32 eV to 6.27 eV, ε₁ is negative for one polarisation and positive for another, and that is the widest of several such stretches. But to count as hyperbolic it has to be larger in size than ε₂ in both, and no such range is 0.05 eV wide. Within that stretch it comes nearest at 5.80 eV, where ε is 4.6 + 12i across c and −2.6 + 11i along c."]}, "run_times": {"this_property": ["r²SCAN single point with independent-particle optics (10 atoms, 384 k-points, 96-point k-mesh for the optics, 147 bands, k·p interpolation between the k-points): 76 s on 4 vCPUs (AMD EPYC)."]}}